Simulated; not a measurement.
{"formula": "KPtIO6", "space_group": "P312", "property": "spin–orbit splittings at the band edges", "method": {"name": "r²SCAN with spin–orbit coupling", "program": "our DFT code", "known_error": "In our tests on 11 semiconductors with no atom heavier than tellurium, r²SCAN's split-off energies were typically 5% under the measured ones (in Carrier and Wei, arXiv:cond-mat/0403409), while its gaps are usually too narrow, and its spin splittings have had only one test against measurement (Sakano et al., arXiv:1205.3005)."}, "notes": ["The bands, and so the gap, were made self-consistent with spin–orbit coupling, with no atom moved.", "Coordinates of k are in the reciprocal axes of the conventional cell.", "The remaining notes are on the crystal's structure and ground state.", "In our tests on compounds of Rh, Ir, Pd, Pt or Au with oxygen or a halogen, the gap in r²SCAN was typically 30 to 50% narrower than HSE06's, which may itself be too wide.", "With spin–orbit coupling a gap in r²SCAN is usually too narrow, so it needn't be nearer the real one than the gap without."], "caution": "Some of these results are doubtful; see the notes after them.", "structure": {"cell": {"a": 5.184, "c": 6.02}, "sites": [["K", "1a", 0, 0, 0], ["Pt", "1d", "1/3", "2/3", 0.5], ["I", "1f", "2/3", "1/3", 0.5], ["O", "6l", 0.3753, 0.0146, 0.6772]], "relaxed_in": "r²SCAN", "starting_structure": "a calculated one, made by putting other elements into a structure from the Materials Project or the Crystallography Open Database and relaxing it with the learned potential PET-OMat"}, "values": {"r²SCAN_gap_without_the_coupling_eV": 2.6, "r²SCAN_gap_with_the_coupling_eV": 2.42, "valence_top_at": "near k = (0.33, 0.33, 0.08)", "conduction_bottom_at": "near k = (0.67, −0.33, 0.08)", "valence_spin_splitting_meV": 150, "conduction_spin_splitting_meV": 160}, "ground_state": {"method": "r²SCAN", "program": "our DFT code", "energy_above_hull_meV_per_atom": 0, "magnetic_order": "none"}, "repeats": [{"of": "a study of the band edges with spin–orbit coupling", "report": ["VASP calculated the crystal again in r²SCAN with spin–orbit coupling, self-consistently and with no atom moved. VASP's levels were taken at the k-points of our DFT code's edges. The bands without the coupling are our DFT code's, and so is the finding of which levels have opposed spins.", "Band gap with the coupling: 2.42 eV, indirect, from a point near k = (0.33, 0.33, 0.08) to a point near k = (0.67, −0.33, 0.08). At the valence edge's k-point the direct gap is only 3.9 meV wider. Here k is in the reciprocal axes of the conventional cell.", "Without the coupling, the valence edge at M has three levels within 795 meV. With it, the second pair of levels there lies 336 meV lower than the first, and the third 951 meV lower. The closest fit to one threefold level has a split-off energy of 438 meV. That doesn't count as a value, since levels so far apart may be unrelated, and fit by chance.", "Without the coupling, the conduction edge isn't a threefold level that lies clear of the other bands, so it gets no split-off energy.", "Spins at the valence edge: the band's two branches lie 163 meV apart. The edge is a valley away from the k-points at which time reversal makes them meet, so it has no linear coefficient.", "Spins at the conduction edge: the band's two branches lie 159 meV apart. The edge is a valley away from the k-points at which time reversal makes them meet, so it has no linear coefficient."]}], "notes_on_the_results": {"notes": ["Without the coupling, the valence edge at M has three levels within 795 meV. With it, the second pair of levels there lies 349 meV lower than the first, and the third 969 meV lower. The closest fit to one threefold level has a split-off energy of 463 meV. That doesn't count as a value, since levels so far apart may be unrelated, and fit by chance.", "Without the coupling, the conduction edge isn't a threefold level that lies clear of the other bands, so it gets no split-off energy.", "Spins at the valence edge: the band's two branches lie 146 meV apart, with their spins along [0 0 1]. The edge is a valley away from the k-points at which time reversal makes them meet, so it has no linear coefficient. Of such points the band comes nearest to the edge at M, 62 meV lower, near which its branches part by 2αk, with α of 0.27 eV Å roughly along [0 1 0], 0.07 along [2 1 0], and next to nothing at right angles to both.", "Spins at the conduction edge: the band's two branches lie 165 meV apart, with their spins along [0 0 1]. The edge is a valley away from the k-points at which time reversal makes them meet, so it has no linear coefficient."]}, "run_times": {"this_property": ["Our DFT code, r²SCAN+SOC single point with band energies (9 atoms, 81 k-points, with a search for the band edges over many further k-points): 18 s on 16 vCPUs (Intel Xeon)."]}}